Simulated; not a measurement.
{"formula": "CuAgAu2", "space_group": "Pmm2", "property": "Mössbauer parameters", "of": {"nucleus": "197Au"}, "method": {"name": "r²SCAN", "program": "dft", "known_error": "Those of linear gold(I) were 11 to 38% too small, and those of square-planar gold(III) up to 1.9 mm/s off, most of all where the measured one is near zero."}, "notes": ["Spin–orbit coupling is left out, which can move the gradients at and beside Au. In our tests it moved some heavy elements' by next to nothing, and Bi's in Bi₂Se₃ by over half."], "structure": {"cell": {"a": 2.828, "b": 4.67, "c": 4.875}, "sites": [["Cu", "1a", 0, 0, 0], ["Ag", "1b", 0, 0.5, 0.3448], ["Au", "1c", 0.5, 0, 0.5031], ["Au", "1d", 0.5, 0.5, 0.8562]], "relaxed_in": "r²SCAN", "starting_structure": "a calculated one from the Alexandria database"}, "values": {"sites": {"Au1": {"isomer_shift_mm_per_s": null, "quadrupole_splitting_mm_per_s": -0.64, "Vzz_1e21_V_per_m2": -5.72, "asymmetry": 0.57, "Vzz_axis": "along a (towards a neighbouring Au)"}, "Au2": {"isomer_shift_mm_per_s": null, "quadrupole_splitting_mm_per_s": -0.58, "Vzz_1e21_V_per_m2": -5.46, "asymmetry": 0.07, "Vzz_axis": "along a (towards a neighbouring Au)"}}}, "ground_state": {"method": "r²SCAN", "program": "dft", "energy_above_hull_meV_per_atom": 58, "magnetic_order": "none"}, "notes_on_the_results": {"notes": ["The parameters are for atoms at rest. Velocities are for the γ ray of 77.3 keV. The splitting has the sign of eQVzz, for the ground level's tabulated quadrupole moment Q of +547 mb (Stone, IAEA, INDC(NDS)-0833, 2021). A site's number counts its element's sites in the structure's order.", "At Au1 the isomer shift comes out as +1.01 mm/s.", "At Au2 the isomer shift comes out as +1.01 mm/s.", "By Löwdin's projections in the DFT code, Au1's d orbitals hold 9.78 electrons, and dxy + dx²−y² − (dxz + dyz)/2 − dz² is +0.02, with z along the axis of Vzz; Au2's d orbitals hold 9.78 electrons, and dxy + dx²−y² − (dxz + dyz)/2 − dz² is +0.02, with z along the axis of Vzz. These counts move charge from anions to cations, so they compare only between sites with like neighbours, and to about 0.03 electron. A positive imbalance makes Vzz more positive, but uneven p orbitals, which aren't counted, often outweigh it.", "The isomer shift is against a source in Pt, from the density at the nucleus by a straight line that is fitted to the measured shifts of 12 sites. It misses those by nearly a fifth of their range, so the shift isn't given as a value.", "The remaining notes are on the crystal's structure and ground state.", "The crystal lies 58 meV per atom above another structure of this formula, one from Alexandria in space group P4/mmm."]}, "run_times": {"this_property": ["r²SCAN single point with electric field gradients (4 atoms, 15,232 k-points): 42 s on 16 vCPUs (Intel Xeon).", "r²SCAN single point with electric field gradients on a coarser k-mesh as a check (4 atoms, 6,006 k-points): 2.7 min on 4 vCPUs (Intel Xeon).", "r²SCAN single point (4 atoms, 3,200 k-points): 2.0 min on 4 vCPUs (Intel Xeon).", "Together these used 30 vCPU-minutes."]}}